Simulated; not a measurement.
{"formula": "U2Pt2Sn", "space_group": "P4_2/mnm", "property": "Bader charges", "method": {"name": "r²SCAN, with Bader's analysis of the density", "program": "our DFT code", "known_error": "In our tests on over 100 crystals, our DFT code's and VASP's mean charges of an element differed by 0.01 e in the median, and by about 0.3 e at most, in perchlorates, where our DFT code's match a calculation with all the electrons."}, "notes": ["A Bader charge is not an oxidation state: in a salt it's usually smaller, and in an alloy it also counts how the atoms share the space.", "Our own script averages the atoms' charges, and gives any maximum of the density on a bond between two like atoms of a non-metal or metalloid to those atoms.", "Electrons between the atoms, as in an electride, count as an atom's unless the density has a maximum there.", "The values leave out spin–orbit coupling.", "The remaining notes are on the crystal's structure and ground state.", "A partly filled 5f shell has several states in r²SCAN, and a calculation can end in one that is up to 0.1 eV per atom above the lowest, with another gap and another ranking of the magnetic orders. In our tests, r²SCAN's volumes for metals with moments on uranium ran from 4% too small to 7% too large.", "DFT can miss strong correlation in the 5f bands of uranium, so the real states at the Fermi level may be quite different.", "r²SCAN can give a metal moments that are too large, or that the real one lacks, and can choose the wrong order."], "caution": "The crystal's structure or ground state is in some doubt; see the notes after the results.", "structure": {"cell": {"a": 7.802, "c": 7.412}, "sites": [["U", "4f", 0.1676, 0.1676, 0], ["U", "4g", 0.3202, 0.6798, 0], ["Pt", "8j", 0.3712, 0.3712, 0.2376], ["Sn", "4d", 0, 0.5, 0.25]], "relaxed_in": "r²SCAN", "starting_structure": "a calculated one from the Materials Project"}, "values": {"mean_charges_e": {"U": 1.6, "Pt": -1.45, "Sn": -0.29}, "mean_basin_volumes_Å3": {"U": 20.3, "Pt": 23.4, "Sn": 25.5}}, "ground_state": {"method": "r²SCAN", "program": "our DFT code", "energy_above_hull_meV_per_atom": 0, "magnetic_order": "ferrimagnetic", "kind_of_order_is_decided_in_this_method": false}, "notes_on_the_results": {"notes": ["The remaining notes are on the crystal's structure and ground state.", "The ground state's moments on uranium are the spins alone, without the orbital moments that spin–orbit coupling brings. The real moments on uranium, and their order, may be quite different, and in many such metals they vanish.", "The magnetic order is undecided, since the lowest states are too close to rank with confidence. Its opposed U moments are equal, as in an antiferromagnet, and it counts as ferrimagnetic only because no symmetry relates their sites.", "Spin–orbit coupling takes the ground state's density of states at the Fermi level from 0.77 to 0.93 per eV per atom. So large a change may come from a sharp peak, and is then unreliable."]}, "run_times": {"this_property": ["Our DFT code, r²SCAN single point with Bader charges (20 atoms, 200 k-points, spin-polarised): 2.4 min on 16 vCPUs (AMD EPYC)."]}}